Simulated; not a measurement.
{"formula": "Ag7Zn2InSb2", "space_group": "Cmmm", "property": "Bader charges", "method": {"name": "r²SCAN, with Bader's analysis of the density", "program": "our DFT code", "known_error": "In our tests on over 100 crystals, our DFT code's and VASP's mean charges of an element differed by 0.01 e in the median, and by about 0.3 e at most, in perchlorates, where our DFT code's match a calculation with all the electrons."}, "notes": ["Sites are numbered by element in the order of the structure's list, and are given only where an element's atoms differ by 0.05 e or more.", "A Bader charge is not an oxidation state: in a salt it's usually smaller, and in an alloy it also counts how the atoms share the space.", "Our own script averages the atoms' charges, and gives any maximum of the density on a bond between two like atoms of a non-metal or metalloid to those atoms.", "Electrons between the atoms, as in an electride, count as an atom's unless the density has a maximum there.", "The values leave out spin–orbit coupling."], "values": {"mean_charges_e": {"Ag": -0.1, "Zn": 0.32, "In": 0.45, "Sb": -0.18}, "charges_of_unlike_sites_e": {"Ag1": -0.14, "Ag2": -0.07, "Ag3": -0.11}, "mean_basin_volumes_Å3": {"Ag": 18.9, "Zn": 14.9, "In": 18.5, "Sb": 24.9}}, "structure": {"cell": {"a": 5.874, "b": 5.971, "c": 13.129}, "sites": [["Ag", "2a", 0, 0, 0], ["Ag", "4h", 0.2337, 0, 0.5], ["Ag", "8m", 0.25, 0.25, 0.161], ["Zn", "4k", 0, 0, 0.3181], ["In", "2b", 0.5, 0, 0], ["Sb", "4l", 0, 0.5, 0.3204]], "relaxed_in": "r²SCAN", "starting_structure": "a calculated one from the Alexandria database"}, "ground_state": {"method": "r²SCAN", "program": "our DFT code", "energy_above_hull_meV_per_atom": 119, "magnetic_order": "none"}, "run_times": {"this_property": ["Our DFT code, r²SCAN single point with Bader charges (12 atoms, 432 k-points): 10 s on 16 vCPUs (AMD EPYC)."]}}